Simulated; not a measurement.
{"property": "XPS core-level shifts at a defect", "host": "4H-SiC", "formula": "SiC", "space_group": "P6_3mc", "defect": "B on a site of C next to an interstitial F", "symbol": "B_C–F_i(0)", "charge": 0, "series": ["Core-level shifts of B in 4H-SiC", "Core-level shifts of F in 4H-SiC", "Core-level shifts of the host's atoms around a guest on a site of C next to an interstitial F in 4H-SiC"], "method": "Every value is calculated by DFT, and not measured, in the plane-wave PAW program VASP 6.6.1. The cell has 160 sites, on a lattice from r²SCAN in our DFT code, with one mean-value k-point, a cutoff of 410 eV and the PAW files B_GW, C, F and Si_GW. The start is the lowest state of this charge in an earlier search of many sites, shapes and spins, in r²SCAN and HSE06. Its relaxation is in the meta-GGA r²SCAN, as a closed shell. That state's bonds, charges and core levels are used to choose at most three atoms, within 5.5 Å of the defect. On that structure, r²SCAN, the screened hybrid HSE06 and the GGA PBEsol give each one's binding energy as the difference of two total energies (ΔSCF), without and with a whole core hole. Its electron leaves the cell, the valence electrons relax, and the atoms and the other core electrons are held. The hole has no spin, and there is no spin–orbit coupling. Such an energy holds a constant of the PAW file, so only its shift is given, from a reference in the same supercell. Our own code aligns each cell with the perfect one by its far atoms' core levels, and takes out the potential of a charged defect's images, as Kumagai and Oba's point charges (Phys. Rev. B 89, 195205) in the crystal's calculated static permittivity. Bader charges are from critic2, with the smooth valence density summed in the whole density's basins, so they can differ from all-electron ones. The warm-ups start from neutral atoms' density, which in a charged cell draws a harmless warning from VASP's mixer (BRMIX).", "definitions": "A positive shift is to a higher binding energy. It's that between two peaks of one sample, with one Fermi level, in the limit of few defects. A defect that moves the Fermi level also moves all the peaks together, which isn't counted. A charged defect's own potential is counted, with no screening by free carriers or by a nearby defect of the other sign. The initial-state part is from the Kohn–Sham core level in the ground state, and the screening part is the rest, which is negative where the electrons screen the hole better than at the reference. The final state is the one that an SCF with a closed shell reached, and there are no satellites, widths or intensities. Few atoms lie beside a dilute defect, so a shift doesn't show that its peak could be seen. A small v is a vacancy.", "lab_check": "This method missed its lab check, whose mark was a mean miss of 25%. On 36 shifts of a host's atom with one or two known bonds changed, r²SCAN's mean miss was 0.63 eV, or 56% of the measured shifts' mean size (59% in HSE06 and 52% in PBEsol). Of the 34 that were measured at 0.3 eV or more, it gave 33 the right sign and 1 almost no shift, but it gave the smaller shift of Si–H in silicon the wrong sign. All are lines of O, C, Si, Ge or As, so no metal's line was checked, and none was measured at a lone defect in a bulk crystal. They are of the same bond at a surface, at an interface or in a film, where its strain, screening and charge differ. Our shift was too large in 13 of the 14 where our defect was charged (mostly O–H), and too small in 15 of the 22 where it was neutral. On 6 shifts between two forms of a guest, mostly in heavily doped or implanted samples, r²SCAN's mean miss was 2.55 eV (89%), with every sign right. Most of that miss is from two shifts in SiO₂ between forms of opposite charge, which it made about 2.5 times too large.", "known_error": "In our tests in r²SCAN, a cell about twice as large moved 35 shifts at 16 charged defects by a mean 0.02 eV (1.5% of their mean size) and at most 0.08, and 12 shifts at 6 neutral ones by a mean 0.04 eV (6%) and at most 0.15, at a deep defect in silicon. A cutoff of 600 eV with harder PAW files for the light elements moved 20 shifts by a mean 0.01 eV (0.7%). Like atoms' core levels in the perfect cells differ by up to 0.04 eV, and mostly by under 0.01, so a shift of under 0.1 eV means little. Searching 61 defects again, with three times the random moves, found a lower state at 7 of their 183 stable charges (4%).", "notes": ["In our test on one pair of gas molecules, the frozen core of this PAW file for B made the B 1s shift 7% larger than all-electron ΔSCF's in PySCF.", "In our tests on a few gas molecules, the frozen core of this PAW file for Si made Si 2p shifts about 10% larger than all-electron ΔSCF's in PySCF with bonds to F or Cl, and about 20% with bonds to O."], "lines": [{"line": "B 1s", "atom": "B1", "which": "the defect's own B", "neighbours_in_r²SCAN": "1 F at 1.48 Å and 3 Si at 1.90 to 1.92 Å", "Bader_charge_in_r²SCAN_e": -1.52, "against": "the line of B_Si(-1) in the same crystal", "shift_eV": {"r²SCAN": -1.71, "HSE06": -1.74, "PBEsol": -1.5}, "agreement_between_methods": "The three methods agree on the sign. They span 0.24 eV, or 15% of their mean size.", "parts_in_r²SCAN_eV": {"initial_state": -1.83, "screening": 0.12}, "alignment_and_images_included_in_r²SCAN_eV": 0.44, "reference_sites_in_r²SCAN": [{"neighbours": "4 C at 1.77 to 1.78 Å", "Bader_charge_e": 1.7}]}, {"line": "F 1s", "atom": "F2", "which": "the defect's own F", "neighbours_in_r²SCAN": "1 B at 1.48 Å and 1 Si at 1.63 Å", "Bader_charge_in_r²SCAN_e": -0.94, "against": "the line of F_C(+1) in the same crystal", "shift_eV": {"r²SCAN": -0.3, "HSE06": -0.28, "PBEsol": -0.16}, "agreement_between_methods": "The three methods agree on the sign. They span 0.14 eV, or 57% of their mean size.", "parts_in_r²SCAN_eV": {"initial_state": -0.65, "screening": 0.35}, "alignment_and_images_included_in_r²SCAN_eV": -0.31, "reference_sites_in_r²SCAN": [{"neighbours": "2 Si at 1.79 to 1.80 Å", "Bader_charge_e": -0.99}]}, {"line": "Si 2p", "atom": "Si3", "which": "the Si whose bonds the defect changes most, or one of several such, which is on or near a site of its own, 1.6 Å from the nearest part of the defect", "neighbours_in_r²SCAN": "1 F at 1.63 Å and 3 C at 1.83 to 1.85 Å", "Bader_charge_in_r²SCAN_e": 2.84, "against": "the line of Si on the same kind of site in the perfect crystal", "shift_eV": {"r²SCAN": 1.03, "HSE06": 1.03, "PBEsol": 0.94}, "shift_from_the_mean_line_of_all_its_sites_eV": {"r²SCAN": 1.01, "HSE06": 1.02, "PBEsol": 0.92}, "agreement_between_methods": "The three methods agree on the sign. They span 0.09 eV, or 9% of their mean size.", "parts_in_r²SCAN_eV": {"initial_state": 0.89, "screening": 0.14}, "alignment_and_images_included_in_r²SCAN_eV": 0.03, "reference_sites_in_r²SCAN": [{"is_this_atom's": true, "share": 0.5, "neighbours": "4 C at 1.88 to 1.89 Å", "Bader_charge_e": 2.74, "shift_from_the_mean_eV": -0.02}, {"share": 0.5, "neighbours": "4 C at 1.89 to 1.90 Å", "Bader_charge_e": 2.73, "shift_from_the_mean_eV": 0.02}]}], "structure_in_r²SCAN": {"shape": "One B lies 0.44 Å from a 4-fold site of C, with 1 F at 1.48 Å and 3 Si at 1.90 to 1.92 Å. One F lies between the sites, with 1 B at 1.48 Å and 1 Si at 1.63 Å. Those two atoms are 1.48 Å apart. The site of C that holds B is of kind 2 of 2, which has 4 Si at 1.89 Å in the perfect crystal.", "largest_force_eV_per_Å": 0.02, "triplet_above_the_closed_shell_at_this_structure_and_k_point_eV": 2.74, "nearest_and_most_shifted_atoms": {"columns": "atom, x, y and z (Å from the defect's middle), Bader charge (e), and initial-state shift (eV; B 1s, C 1s, F 1s and Si 2p) from its own site in the perfect crystal, or for one of the defect's own atoms from its reference", "rows": ["B1 0.004 -0.223 0.707 -1.52 -1.83", "F2 -0.004 0.223 -0.707 -0.94 -0.65", "Si3 0.003 -0.194 -2.284 +2.84 +0.89", "Si4 1.625 -1.163 0.998 +2.59 -0.88", "Si5 -1.619 -1.161 0.995 +2.59 -0.87", "Si6 0.006 1.654 1.107 +2.60 -0.76", "C7 -1.611 0.699 -2.412 -2.74 -0.12", "C8 1.616 0.700 -2.406 -2.74 -0.12", "Si9 0.004 -0.208 3.453 +2.72 +0.03", "C10 0.004 -2.021 -2.313 -2.76 +0.22", "C11 -1.564 -1.124 2.881 -2.73 -0.16", "C12 1.573 -1.122 2.884 -2.73 -0.15", "Si13 -1.529 2.435 -1.633 +2.73 +0.11", "Si14 1.536 2.435 -1.626 +2.73 +0.11", "C15 -1.525 2.442 0.273 -2.71 +0.01", "C16 1.537 2.446 0.280 -2.71 +0.02", "C17 0.006 1.629 2.956 -2.77 -0.33", "C18 0.003 -0.215 -4.762 -2.73 +0.50", "Si19 0.004 -2.054 -4.210 +2.73 +0.22"]}, "references": {"B_Si(-1)": "One B lies on a 4-fold site of Si, with 4 C at 1.77 to 1.78 Å. The site of Si that holds B is of kind 2 of 2, which has 4 C at 1.89 to 1.90 Å in the perfect crystal.", "F_C(+1)": "One F lies 0.86 Å from a 4-fold site of C, with 2 Si at 1.79 to 1.80 Å. The site of C that holds F is of kind 2 of 2, which has 4 Si at 1.89 Å in the perfect crystal."}, "primitive_cell_Å": ["3.0779 0.0000 0.0000", "-1.5390 2.6655 0.0000", "0.0000 0.0000 10.0772"], "supercell_matrix": [[0, 4, 0], [2, -1, -1], [-5, -2, 0]], "nearest_image_Å": 12.3}, "run_times": ["r²SCAN relaxation in VASP, with core levels and a triplet's single point, 3 runs (160 to 161 atoms): 277 to 634 s each on 16 vCPUs (AMD EPYC).", "r²SCAN relaxation of the perfect cell in VASP, with core levels and Bader charges (160 atoms): 369 s on 16 vCPUs (AMD EPYC).", "r²SCAN single point in VASP, and its Bader charges in critic2, 4 runs (160 to 161 atoms): 179 to 231 s each on 16 vCPUs (AMD EPYC).", "r²SCAN single points without a core hole and with each, in VASP, from a semilocal warm-up, 5 runs (160 to 161 atoms): 379 to 752 s each on 16 vCPUs (AMD EPYC, Intel Xeon).", "HSE06 single point without a core hole, in VASP, from a semilocal warm-up, 4 runs (160 to 161 atoms): 336 to 858 s each on 16 vCPUs (AMD EPYC, Intel Xeon).", "HSE06 single point with a core hole, in VASP, from a semilocal warm-up, 9 runs (160 to 161 atoms): 397 to 755 s each on 16 vCPUs (AMD EPYC, Intel Xeon).", "PBEsol single points without a core hole and with each, in VASP, from a semilocal warm-up, 5 runs (160 to 161 atoms): 191 to 249 s each on 16 vCPUs (AMD EPYC).", "PBEsol single point without a core hole, in VASP, from a semilocal warm-up (160 atoms): 72 s on 16 vCPUs (AMD EPYC)."]}